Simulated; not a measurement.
{"formula": "Mn2HfWO8", "space_group": "Cmmm", "property": "surface energy and band edges", "of": {"face": "(0 1 0)", "termination": "2 O, with Mn2HfWO4 at 1.29 Å beneath it as cut"}, "method": {"name": "r²SCAN+U (U = 1.7 eV on Mn and 3 eV on W) on a slab, with HSE06 for the band edges that are marked so", "program": "dft", "known_error": "Magnets with a gap are untested, and on ten faces of other crystals ionisation energies were on average 0.8 eV too low in r²SCAN and 0.4 eV off in HSE06, and up to 1.7 and 1.1 too low. No slab in those tests had a U."}, "notes": ["The slab was started in the crystal's magnetic order, and no other was tried at the face.", "The moments are sizes, for each element's outermost atoms, however deep those lie. Each is within a sphere whose radius is about 0.4 of its atom's shortest bond, so a change in that bond at the face changes the value by that alone.", "The cut breaks 10.2 Mn–O (2.23 Å) bonds per nm², for the two new faces together.", "In the slab's middle, the orbitals that have a U started from the crystal's own filling. Near its faces they went on from a thinner slab's, which had started from that too. The free atoms were slightly shaken. The outer ions' other fillings weren't searched, and one may lie lower.", "The slab is bare and stoichiometric. A learned potential (PET-OMat) chose its cut and starting positions, from which r²SCAN+U relaxed it, with its middle held. A reconstruction may have been missed.", "The values leave out spin–orbit coupling.", "The remaining notes are on the crystal's structure and ground state.", "In our tests on oxides, the gap in r²SCAN with a U missed measured ones by 0.5 eV on average, and was about as often too wide as too narrow.", "r²SCAN+U can choose the wrong magnetic order, or give one to a crystal that really has none."], "caution": "Some of these results are doubtful; see the notes after them.", "values": {"surface_energy_J_per_m2": 0.36, "ionisation_energy_eV": 6.95, "electron_affinity_eV": 5.6, "ionisation_energy_hse06_eV": 7.78, "electron_affinity_hse06_eV": 5.1, "gap_at_face_eV": 1.35, "tensile_surface_stress_averaged_over_directions_N_per_m": 0.6, "outer_atoms_move_out_from_slab_middle_A": {"O": -0.03}, "moment_within_spheres_of_topmost_atoms_μB": {"Mn": 3.33}, "their_moment_within_spheres_in_the_crystal_μB": {"Mn": 3.36}}, "structure": {"cell": {"a": 6.509, "b": 7.029, "c": 6.022}, "sites": [["Mn", "4k", 0, 0, 0.2491], ["Hf", "2b", 0.5, 0, 0], ["W", "2c", 0.5, 0, 0.5], ["O", "4g", 0.1848, 0, 0], ["O", "4h", 0.1973, 0, 0.5], ["O", "8n", 0, 0.3162, 0.2687]], "relaxed_in": "r²SCAN+U (U = 1.7 eV on Mn and 3 eV on W)", "starting_structure": "a calculated one from the Alexandria database", "slab": {"atoms": 120, "thickness_A": 17.6, "surface_cell": {"a": 6.02, "b": 13.02, "gamma": 90.0}}}, "ground_state": {"method": "r²SCAN+U", "program": "dft", "energy_above_hull_meV_per_atom": 52, "magnetic_order": "antiferromagnetic"}, "notes_on_the_results": {"notes": ["In HSE06 the crystal and the slab may have their open shells in different states, so its band edges are less sure."]}, "run_times": {"this_property": ["The learned potential PET-OMat, first guess at the structure, which DFT may not use (24 atoms): 10 s on 4 vCPUs (AMD EPYC).", "The learned potential PET-OMat, screening and relaxations of candidate slabs, 2 runs: 7.3 min (at most 96 atoms, 10 faces) and 7.9 min (at most 200 atoms, 3 faces) on 16 vCPUs (AMD EPYC).", "r²SCAN+U relaxation in a fixed cell, 3 runs (spin-polarised): from 53 s (24 atoms, 56 k-points, 7 steps) to 4.7 min (120 atoms, 6 k-points, cell with vacuum, 7 steps) on 16 vCPUs (AMD EPYC), summing to 8.1 min.", "r²SCAN+U single point, 4 runs (spin-polarised): from 14 s (24 atoms, 56 k-points) to 2.6 min (120 atoms, 8 k-points, cell with vacuum) on 16 vCPUs (AMD EPYC), summing to 4.5 min.", "r²SCAN+U single point with band energies (120 atoms, 8 k-points, bands at 17 k-points, spin-polarised, cell with vacuum): 6.9 min on 16 vCPUs (AMD EPYC).", "r²SCAN+U single point with band energies (24 atoms, 30 k-points, bands at 1 k-point, spin-polarised): 29 s on 4 vCPUs (AMD EPYC).", "HSE06 single point with band energies (24 atoms, 30 k-points, bands at 3 k-points, spin-polarised): 50 s on 16 vCPUs (AMD EPYC).", "HSE06 single point (72 atoms, 2 k-points, spin-polarised, cell with vacuum): 42 min on 16 vCPUs (AMD EPYC).", "Together these used 21 vCPU-hours."]}}